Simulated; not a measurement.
{"formula": "RbPb2LaCl8", "space_group": "Pmmm", "property": "electric field gradients and quadrupole couplings", "method": {"name": "r²SCAN+rVV10", "program": "dft", "known_error": "In our tests on 74 crystals, 83 quadrupole couplings of various elements lay typically 10% from the measured ones, and within 25% four times in five, though small ones can be far off."}, "notes": ["The gradients are for atoms at rest. Vzz is the tensor's principal value of largest size. A coupling is the size of eQVzz/h, for the isotope's tabulated quadrupole moment Q (Stone, IAEA, INDC(NDS)-0833, 2021). A site's number counts its element's sites in the structure's order.", "Spin–orbit coupling is left out, which can move the gradients at and beside Pb. In our tests it moved some heavy elements' by next to nothing, and Bi's in Bi₂Se₃ by over half.", "We haven't compared a gradient at Pb with measurement, so the known error doesn't cover it.", "The remaining notes are on the crystal's structure and ground state.", "Without spin–orbit coupling, the gap in r²SCAN+rVV10 of a halide of Tl or Pb is typically about 10% too narrow.", "With spin–orbit coupling a gap in r²SCAN+rVV10 is usually too narrow, so it needn't be nearer the real one than the gap without."], "caution": "The crystal's structure or ground state is in some doubt; see the notes after the results.", "structure": {"cell": {"a": 5, "b": 7.106, "c": 9.829}, "sites": [["Rb", "1a", 0, 0, 0], ["Pb", "2t", 0.5, 0.5, 0.2367], ["La", "1c", 0, 0, 0.5], ["Cl", "2o", 0.5, 0.2697, 0], ["Cl", "2p", 0.5, 0.2296, 0.5], ["Cl", "4u", 0, 0.256, 0.2717]], "relaxed_in": "r²SCAN+rVV10", "starting_structure": "a calculated one from the Alexandria database"}, "values": {"sites": {"Rb": {"Vzz_1e21_V_per_m2": 1.53, "asymmetry": 0.02, "isotope": "87Rb", "quadrupole_coupling_size_MHz": 4.94, "highest_NQR_line_MHz": 2.47}, "Pb": {"Vzz_1e21_V_per_m2": -8.92, "asymmetry": 0.78}, "La": {"Vzz_1e21_V_per_m2": 3.98, "asymmetry": 0.39, "isotope": "139La", "quadrupole_coupling_size_MHz": 19.8, "highest_NQR_line_MHz": 4.19}, "Cl1": {"Vzz_1e21_V_per_m2": 7.31, "asymmetry": 0.52, "Vzz_axis": "along c", "isotope": "35Cl", "quadrupole_coupling_size_MHz": 14.4, "highest_NQR_line_MHz": 7.53}, "Cl2": {"Vzz_1e21_V_per_m2": -1.77, "asymmetry": 0.8, "Vzz_axis": "along c", "isotope": "35Cl", "quadrupole_coupling_size_MHz": 3.49, "highest_NQR_line_MHz": 1.92}, "Cl3": {"Vzz_1e21_V_per_m2": -4.64, "asymmetry": 0.34, "Vzz_axis": "towards a neighbouring Rb", "isotope": "35Cl", "quadrupole_coupling_size_MHz": 9.17, "highest_NQR_line_MHz": 4.67}}}, "ground_state": {"method": "r²SCAN+rVV10", "program": "dft", "energy_above_hull_meV_per_atom": 57, "magnetic_order": "none"}, "notes_on_the_results": {"notes": ["By Löwdin's projections, Cl1's p orbital along the axis of Vzz holds 1.75 electrons, and the two across it 1.90 each on average; Cl2's p orbital along the axis of Vzz holds 1.85 electrons, and the two across it 1.81 each on average; Cl3's p orbital along the axis of Vzz holds 1.90 electrons, and the two across it 1.80 each on average. These counts move charge from anions to cations, so they compare only between sites with like neighbours, and to about 0.03 electron. In our tests an imbalance of under 0.2 electron followed the gradient poorly.", "The remaining notes are on the crystal's structure and ground state.", "The crystal's relaxation moved far from the starting structure.", "The crystal's relaxation began in space group P2/m with 12 atoms in the primitive cell, and ended within 0.03 Å of the higher symmetry of space group Pmmm."]}, "run_times": {"this_property": ["r²SCAN+rVV10 single point with electric field gradients (12 atoms, 108 k-points): 16 s on 16 vCPUs (Intel Xeon).", "r²SCAN+rVV10 single point (12 atoms, 108 k-points): 10 s on 16 vCPUs (Intel Xeon).", "Together these used 6.9 vCPU-minutes."]}}